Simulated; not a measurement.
{"formula": "Cs2Bi2Ga2O7", "space_group": "P-3m1", "property": "spin–orbit splittings at the band edges", "method": {"name": "r²SCAN with spin–orbit coupling", "program": "dft", "known_error": "In our tests on 11 semiconductors with no atom heavier than tellurium, r²SCAN's split-off energies were typically 5% under the measured ones (in Carrier and Wei, arXiv:cond-mat/0403409), while its gaps are usually too narrow, and its spin splittings have had only one test against measurement (Sakano et al., arXiv:1205.3005)."}, "notes": ["The bands, and so the gap, were made self-consistent with spin–orbit coupling, with no atom moved.", "The crystal has an inversion, which with time reversal keeps every level twofold, so no band's spins are split.", "Coordinates of k are in the reciprocal axes of the conventional cell."], "values": {"r²SCAN_gap_without_the_coupling_eV": 3.82, "r²SCAN_gap_with_the_coupling_eV": 3.73, "valence_top_at": "near k = (0.5, 0, 0.42)", "conduction_bottom_at": "K", "valence_spin_splitting_meV": 0, "valence_spin_splitting_coefficient_α_eV_Å": 0, "conduction_spin_splitting_meV": 0, "conduction_spin_splitting_coefficient_α_eV_Å": 0}, "structure": {"cell": {"a": 5.914, "c": 9.011}, "sites": [["Cs", "2d", "1/3", "2/3", 0.408], ["Bi", "2d", "1/3", "2/3", 0.8554], ["Ga", "2c", 0, 0, 0.2005], ["O", "1a", 0, 0, 0], ["O", "6i", 0.1682, 0.8318, 0.7248]], "relaxed_in": "r²SCAN", "starting_structure": "a calculated one, made by putting other elements into a structure from the Materials Project or the Crystallography Open Database and relaxing it with the learned potential PET-OMat"}, "ground_state": {"method": "r²SCAN", "program": "dft", "energy_above_hull_meV_per_atom": 0, "magnetic_order": "none"}, "notes_on_the_results": {"notes": ["Without the coupling, neither edge is a threefold level that lies clear of the other bands, so no split-off energy is given.", "The remaining notes are on the crystal's structure and ground state.", "Without spin–orbit coupling, a wide gap in r²SCAN of an oxide of Bi is typically within about 10% of the measured edge of absorption."]}, "run_times": {"this_property": ["r²SCAN+SOC single point with band energies (13 atoms, 36 k-points, with a search for the band edges over many further k-points): 17 s on 16 vCPUs (Intel Xeon)."]}}